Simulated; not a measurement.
{"series": "Mg on Ga's site in different crystals", "what_changes": "the host, in order of its band gap", "about": "These values are gathered from the members' own records, and the series may have further members that aren't given here. A pair of members is compared in the methods that have both. The methods disagree on it if two put it in opposite orders, each by more than any stated margin, and it's otherwise too close to tell if one is within that margin. Signs are counted likewise. A percentage is null where the mean size is within the margin. Agreement between methods doesn't show that they're right.", "quantities": [{"quantity": "the donor level, at which it stops being positive, in eV below the conduction-band bottom", "methods_and_checks": ["Each member is one guest atom in a supercell at one k-point, corrected for the cell's size, and usually by a larger cell in r²SCAN, which in narrow gaps has four. With VASP its structures were searched for in PBEsol and relaxed in r²SCAN, with rVV10 where that is named. The hybrids HSE06 and DD-RSH-CAM, in our DFT code, start mainly from those and from each other's, and r²SCAN's levels are set against HSE06's band edges, so the three aren't independent. Spin–orbit coupling is left out. Where an element has several sites, members may be on different ones. A value that isn't settled is left out, and the members' own records have further doubts. On 104 measured levels r²SCAN was 14% of the gap off on average, which passed our mark. It missed on 3d metals on a site and in Ge. On 105 measured levels HSE06 was 13% of the gap off on average, which passed our mark. It missed on 3d metals on a site, on interstitials and in Ge. On 98 measured levels DD-RSH-CAM was 16% of the gap off on average, which passed our mark. It missed on 3d metals on a site, on interstitials, in Ge, on single acceptors, on interstitial hydrogen and on 3d metals. The tests of the method as it's run here weren't blind: the calculation, and our rules for which values count, were refined after results on those cases had been seen, though nothing was fitted to them. In earlier blind tests against measurement, all three passed our mark on hydrogen and missed it on single donors, and r²SCAN passed it on 3d metals and missed it on single acceptors. A level in the gap is never negative, so the tally of signs says nothing here."], "members": [{"member": "GaSb (F-43m)", "note": "None was found in each method."}, {"member": "GaAlSb2 (P-4m2)", "note": "None was found in each method."}, {"member": "GaAs (F-43m)", "note": "None was found in each method."}, {"member": "Ga7AlAs8 (F-43m)", "note": "None was found in each method."}, {"member": "Ga3AlAs4 (P-43m)", "note": "None was found in each method."}, {"member": "GaAlAs2 (P-4m2)", "note": "None was found in each method."}, {"member": "ZnInGaO4 (R3m)", "note": "None is counted, though there may be one, in r²SCAN.", "HSE06": 2.62, "DD-RSH-CAM": 3.16}, {"member": "GaP (F-43m)", "note": "None was found in each method."}, {"member": "Ga3AlP4 (P-43m)", "note": "None was found in each method."}, {"member": "GaAl3P4 (P-43m)", "note": "None was found in r²SCAN and HSE06. It isn't settled in DD-RSH-CAM."}, {"member": "GaN (P6_3mc)", "note": "None is counted, though there may be one, in r²SCAN and HSE06. In DD-RSH-CAM a state came from a start with a further trapped hole, which r²SCAN wasn't given.", "DD-RSH-CAM": 3.54}, {"member": "Ga2O3 (C2/m)", "note": "It is (+1/−1) in HSE06. It isn't settled in r²SCAN. In DD-RSH-CAM a state came from a start with a further trapped hole, which r²SCAN wasn't given.", "HSE06": 3.36, "DD-RSH-CAM": 3.9}, {"member": "Ga2O3 (R-3c)", "note": "It is (+1/−1) in HSE06. It isn't settled in r²SCAN.", "HSE06": 3.79, "DD-RSH-CAM": 4.14}, {"member": "GaAl7N8 (Cm)", "note": "None is counted, though there may be one, in r²SCAN and HSE06. In DD-RSH-CAM a state came from a start with a further trapped hole, which r²SCAN wasn't given.", "DD-RSH-CAM": 5.52}], "agreement": {"margin": 0.05, "HSE06 against DD-RSH-CAM": {"on_each_member's_sign": {"agree": 3, "disagree": 0}, "on_each_pair's_order": {"agree": 3, "disagree": 0}, "mean_difference": -0.477, "mean_absolute_difference_as_percent_of_the_mean_size": 12.8, "mean_absolute_difference_in_changes_between_members_as_percent_of_their_mean_size": 19.4}}}, {"quantity": "the acceptor level, at which it turns negative, in eV above the valence-band top", "methods_and_checks": ["Each member is one guest atom in a supercell at one k-point, corrected for the cell's size, and usually by a larger cell in r²SCAN, which in narrow gaps has four. With VASP its structures were searched for in PBEsol and relaxed in r²SCAN, with rVV10 where that is named. The hybrids HSE06 and DD-RSH-CAM, in our DFT code, start mainly from those and from each other's, and r²SCAN's levels are set against HSE06's band edges, so the three aren't independent. Spin–orbit coupling is left out. Where an element has several sites, members may be on different ones. A value that isn't settled is left out, and the members' own records have further doubts. On 104 measured levels r²SCAN was 14% of the gap off on average, which passed our mark. It missed on 3d metals on a site and in Ge. On 105 measured levels HSE06 was 13% of the gap off on average, which passed our mark. It missed on 3d metals on a site, on interstitials and in Ge. On 98 measured levels DD-RSH-CAM was 16% of the gap off on average, which passed our mark. It missed on 3d metals on a site, on interstitials, in Ge, on single acceptors, on interstitial hydrogen and on 3d metals. The tests of the method as it's run here weren't blind: the calculation, and our rules for which values count, were refined after results on those cases had been seen, though nothing was fitted to them. In earlier blind tests against measurement, all three passed our mark on hydrogen and missed it on single donors, and r²SCAN passed it on 3d metals and missed it on single acceptors. A level in the gap is never negative, so the tally of signs says nothing here."], "members": [{"member": "GaSb (F-43m)", "note": "A hydrogen-like model gives it in each method.", "r²SCAN+rVV10": 0.02, "HSE06": 0.02, "DD-RSH-CAM": 0.02}, {"member": "GaAlSb2 (P-4m2)", "note": "A hydrogen-like model gives it in each method.", "r²SCAN+rVV10": 0.02, "HSE06": 0.02, "DD-RSH-CAM": 0.02}, {"member": "GaAs (F-43m)", "note": "A hydrogen-like model gives it in each method.", "r²SCAN": 0.03, "HSE06": 0.03, "DD-RSH-CAM": 0.03}, {"member": "Ga7AlAs8 (F-43m)", "note": "A hydrogen-like model gives it in each method.", "r²SCAN": 0.04, "HSE06": 0.04, "DD-RSH-CAM": 0.04}, {"member": "Ga3AlAs4 (P-43m)", "note": "A hydrogen-like model gives it in each method.", "r²SCAN": 0.04, "HSE06": 0.04, "DD-RSH-CAM": 0.04}, {"member": "GaAlAs2 (P-4m2)", "note": "A hydrogen-like model gives it in each method.", "r²SCAN": 0.04, "HSE06": 0.04, "DD-RSH-CAM": 0.04}, {"member": "ZnInGaO4 (R3m)", "note": "It rests on a trapped carrier's orbital in r²SCAN.", "r²SCAN": 0.83, "HSE06": 0.59, "DD-RSH-CAM": 1.94}, {"member": "GaP (F-43m)", "note": "A hydrogen-like model gives it in each method.", "r²SCAN": 0.06, "HSE06": 0.06, "DD-RSH-CAM": 0.06}, {"member": "Ga3AlP4 (P-43m)", "note": "A hydrogen-like model gives it in each method.", "r²SCAN": 0.08, "HSE06": 0.08, "DD-RSH-CAM": 0.08}, {"member": "GaAl3P4 (P-43m)", "note": "A hydrogen-like model gives it in r²SCAN and HSE06. It isn't settled in DD-RSH-CAM.", "r²SCAN": 0.12, "HSE06": 0.12}, {"member": "GaN (P6_3mc)", "note": "It rests on a trapped carrier's orbital in r²SCAN. A spread carrier makes it less sure in HSE06. In DD-RSH-CAM a state came from a start with a further trapped hole, which r²SCAN wasn't given.", "r²SCAN": 0.32, "HSE06": 0.33, "DD-RSH-CAM": 0.69}, {"member": "Ga2O3 (C2/m)", "note": "It is (+1/−1) in HSE06. It rests on a trapped carrier's orbital in r²SCAN. In DD-RSH-CAM a state came from a start with a further trapped hole, which r²SCAN wasn't given.", "r²SCAN": 1.28, "HSE06": 0.85, "DD-RSH-CAM": 2.12}, {"member": "Ga2O3 (R-3c)", "note": "It is (+1/−1) in HSE06. It rests on a trapped carrier's orbital in r²SCAN.", "r²SCAN": 1.02, "HSE06": 0.85, "DD-RSH-CAM": 1.75}, {"member": "GaAl7N8 (Cm)", "note": "It rests on a trapped carrier's orbital in r²SCAN. In DD-RSH-CAM a state came from a start with a further trapped hole, which r²SCAN wasn't given.", "r²SCAN": 1.03, "HSE06": 0.64, "DD-RSH-CAM": 1.26}], "agreement": {"margin": 0.05, "all methods": {"on_each_member's_sign": {"agree": 8, "disagree": 0, "too_close_to_tell": 6}, "on_each_pair's_order": {"agree": 58, "disagree": 2, "too_close_to_tell": 29}}, "DD-RSH-CAM against HSE06": {"on_each_member's_sign": {"agree": 7, "disagree": 0, "too_close_to_tell": 6}, "on_each_pair's_order": {"agree": 49, "disagree": 1, "too_close_to_tell": 28}, "mean_difference": 0.346, "mean_absolute_difference_as_percent_of_the_mean_size": 125.3, "mean_absolute_difference_in_changes_between_members_as_percent_of_their_mean_size": 149.1}, "r²SCAN against HSE06": {"on_each_member's_sign": {"agree": 8, "disagree": 0, "too_close_to_tell": 4}, "on_each_pair's_order": {"agree": 47, "disagree": 0, "too_close_to_tell": 19}, "mean_difference": 0.102, "mean_absolute_difference_as_percent_of_the_mean_size": 33.8, "mean_absolute_difference_in_changes_between_members_as_percent_of_their_mean_size": 45.1}, "r²SCAN+rVV10 against HSE06": {"on_each_member's_sign": {"agree": 0, "disagree": 0, "too_close_to_tell": 2}, "on_each_pair's_order": {"agree": 0, "disagree": 0, "too_close_to_tell": 1}, "mean_difference": 0.0, "mean_absolute_difference_as_percent_of_the_mean_size": null, "mean_absolute_difference_in_changes_between_members_as_percent_of_their_mean_size": null}}}, {"quantity": "formation energy from the elements at 0 K, with the Fermi level in mid-gap, in eV", "methods_and_checks": ["The guest comes from its element at 0 K, and any atom that it replaces returns to its own, so no compound limits their chemical potentials. The Fermi level is in the middle of HSE06's gap, and each method has its own lowest charge there. The elements have r²SCAN's structures and magnetic orders in each method, but for weak moments and moves worth under 0.05 eV, and any change that r²SCAN found in a larger supercell is added in each. Unless it's noted otherwise, the r²SCAN and rev-vdW-DF2 values are VASP's, shifted by our DFT code's difference from it on single points in r²SCAN. The HSE06 value comes from the same code and supercells as its levels, with no dispersion forces. The rev-vdW-DF2 value comes from single points in VASP on r²SCAN's structures and spins, at each charge within 0.5 eV of the lowest in r²SCAN. HSE06's and rev-vdW-DF2's formation energies haven't been checked against measurements."], "members": [{"member": "GaSb (F-43m)", "r²SCAN+rVV10": 0.02, "HSE06": 0.11, "rev-vdW-DF2": 0.05}, {"member": "GaAlSb2 (P-4m2)", "r²SCAN+rVV10": -0.02, "HSE06": 0.06, "rev-vdW-DF2": 0.02}, {"member": "GaAs (F-43m)", "r²SCAN": -0.02, "HSE06": 0.17, "rev-vdW-DF2": 0.03}, {"member": "Ga7AlAs8 (F-43m)", "r²SCAN": -0.05, "HSE06": 0.13, "rev-vdW-DF2": -0.01}, {"member": "Ga3AlAs4 (P-43m)", "r²SCAN": -0.1, "HSE06": 0.07, "rev-vdW-DF2": -0.05}, {"member": "GaAlAs2 (P-4m2)", "r²SCAN": -0.13, "HSE06": 0.04, "rev-vdW-DF2": -0.08}, {"member": "ZnInGaO4 (R3m)", "r²SCAN": -0.27, "HSE06": -0.12, "rev-vdW-DF2": -0.35}, {"member": "GaP (F-43m)", "r²SCAN": 0.07, "HSE06": 0.2, "rev-vdW-DF2": 0.0}, {"member": "Ga3AlP4 (P-43m)", "r²SCAN": 0.12, "HSE06": 0.25, "rev-vdW-DF2": 0.07}, {"member": "GaAl3P4 (P-43m)", "r²SCAN": 0.25, "HSE06": 0.35, "rev-vdW-DF2": 0.2}, {"member": "GaN (P6_3mc)", "note": "In DD-RSH-CAM a state came from a start with a further trapped hole, which r²SCAN wasn't given.", "r²SCAN": 0.31, "HSE06": 0.46, "rev-vdW-DF2": 0.24}, {"member": "Ga2O3 (C2/m)", "note": "In DD-RSH-CAM a state came from a start with a further trapped hole, which r²SCAN wasn't given.", "r²SCAN": -0.54, "HSE06": -0.42, "rev-vdW-DF2": -0.63}, {"member": "Ga2O3 (R-3c)", "r²SCAN": -0.76, "HSE06": -0.66, "rev-vdW-DF2": -0.81}, {"member": "GaAl7N8 (Cm)", "note": "In DD-RSH-CAM a state came from a start with a further trapped hole, which r²SCAN wasn't given.", "r²SCAN": -0.01, "HSE06": 0.08, "rev-vdW-DF2": -0.09}], "agreement": {"margin": 0.1, "all methods": {"on_each_member's_sign": {"agree": 5, "disagree": 0, "too_close_to_tell": 9}, "on_each_pair's_order": {"agree": 57, "disagree": 0, "too_close_to_tell": 34}}, "rev-vdW-DF2 against HSE06": {"on_each_member's_sign": {"agree": 5, "disagree": 0, "too_close_to_tell": 9}, "on_each_pair's_order": {"agree": 57, "disagree": 0, "too_close_to_tell": 34}, "mean_difference": -0.152, "mean_absolute_difference_as_percent_of_the_mean_size": 68.3, "mean_absolute_difference_in_changes_between_members_as_percent_of_their_mean_size": 20.9}, "r²SCAN against HSE06": {"on_each_member's_sign": {"agree": 6, "disagree": 0, "too_close_to_tell": 6}, "on_each_pair's_order": {"agree": 50, "disagree": 0, "too_close_to_tell": 16}, "mean_difference": -0.14, "mean_absolute_difference_as_percent_of_the_mean_size": 56.9, "mean_absolute_difference_in_changes_between_members_as_percent_of_their_mean_size": 11.5}, "r²SCAN+rVV10 against HSE06": {"on_each_member's_sign": {"agree": 0, "disagree": 0, "too_close_to_tell": 2}, "on_each_pair's_order": {"agree": 0, "disagree": 0, "too_close_to_tell": 1}, "mean_difference": -0.085, "mean_absolute_difference_as_percent_of_the_mean_size": null, "mean_absolute_difference_in_changes_between_members_as_percent_of_their_mean_size": null}}}]}